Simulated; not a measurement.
{"formula": "ZnAl2S4", "space_group": "Fd-3m", "property": "electronic permittivity and Born charges", "method": {"name": "HSE06 perturbation theory, with the ions held, on the structure from r²SCAN", "program": "dft", "known_error": "In our tests of HSE06 on 19 crystals without moments, the electronic permittivity was typically 2% from the measured one, and at worst 35% too low."}, "notes": ["The indices and the reflectance, at normal incidence, hold well below the gap and above the vibrations, and the polarisability is by Clausius and Mossotti's relation.", "Tensors have x along a and y in the plane of a and b, and a Born tensor is that of the atom at its site's listed position, with a row for each direction of the field.", "The structure's stability wasn't tested in HSE06.", "The remaining notes are on the crystal's structure and ground state.", "The gap in r²SCAN is typically 20 to 30% too narrow, by our tests."], "values": {"electronic_permittivity": 5.68, "refractive_index": 2.38, "principal_refractive_indices": [2.382, 2.382, 2.382], "birefringence": 0.0, "reflectance_below_the_gap": 0.167, "electronic_polarisability_Å3_per_formula_unit": 18.3, "electronic_permittivity_tensor": [[5.68, 0, 0], [0, 5.68, 0], [0, 0, 5.68]], "born_charges_e": [{"site": "Zn", "mean": 2.33}, {"site": "Al", "mean": 3.06, "tensor": [[3.06, 0.32, 0.32], [0.32, 3.06, 0.32], [0.32, 0.32, 3.06]]}, {"site": "S", "mean": -2.12, "tensor": [[-2.12, -0.21, -0.21], [-0.21, -2.12, -0.21], [-0.21, -0.21, -2.12]]}]}, "structure": {"origin_choice": 2, "cell": {"a": 10.016}, "sites": [["Zn", "8a", 0.125, 0.125, 0.125], ["Al", "16d", 0.5, 0.5, 0.5], ["S", "32e", 0.2593, 0.2593, 0.2593]], "relaxed_in": "r²SCAN", "starting_structure": "a measured one from the Crystallography Open Database"}, "ground_state": {"method": "r²SCAN", "program": "dft", "energy_above_hull_meV_per_atom": 0, "magnetic_order": "none"}, "run_times": {"this_property": ["HSE06 single point (14 atoms, 16 k-points): 8 s on 16 vCPUs (AMD EPYC).", "HSE06 DFPT permittivity and Born charges with their ground state (14 atoms, 16 k-points, 32-point k-mesh for the field's response in a reduced basis, 2×2×2 k-mesh for the exact exchange in that response): 7.0 min on 16 vCPUs (AMD EPYC).", "Together these used 1.9 vCPU-hours."]}}